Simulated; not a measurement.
{"formula": "Ac6CmO12", "space_group": "R-3", "property": "magnetic ground state among collinear orders", "method": {"name": "r²SCAN", "program": "dft", "known_error": "On compounds of Ce, Yb and the actinides in our tests, it told rightly whether a magnet has a net moment or is an antiferromagnet in 29 of 41, and gave moments to 30 of 43 that have no magnetic order."}, "notes": ["The moments are spins alone, and a site's is that within a sphere whose radius is about 0.4 of its atom's shortest bond.", "A label such as O2 counts that element's sites, in the structure's order.", "The values with spin–orbit coupling rest on a further run, with no atom moved and the spins started along c. All the others leave it out.", "Nearly all the compounds of Cm from which the hull is built are copies of like elements' compounds, so a missing competing phase is likelier than usual.", "A partly filled 5f shell has several states in r²SCAN, and a calculation can end in one that is up to 0.1 eV per atom above the lowest, with another gap and another ranking of the magnetic orders.", "The moments on curium are the spins alone, without the orbital moment, which opposes the spin and is usually as large or larger. The real moments on curium, and their order, may be quite different, or they may vanish.", "r²SCAN puts the filled 5f levels of curium too high and the empty ones too low, so the real gap may be much wider than r²SCAN's, as it was by 1.5 to 2 eV in our tests of three dioxides."], "caution": "Some of these results are doubtful; see the notes after them.", "values": {"magnetic_order": "ferromagnetic", "kind_of_order_is_decided_in_this_method": false, "net_moment_μB_per_formula_unit": 4.0, "magnetisation_T": 0.13, "site_moments_μB": {"Cm": 4.73, "O2": -0.19}, "with_spin_orbit": {"sizes_of_spin_moments_μB": {"Cm": 4.44, "O": {"from": 0.01, "to": 0.16}}, "net_spin_moment_μB_per_formula_unit": 3.9}, "without_it_on_the_same_k_points": {"sizes_of_spin_moments_μB": {"Cm": 4.73, "O": {"from": 0.01, "to": 0.19}}, "net_spin_moment_μB_per_formula_unit": 4.0}, "list_of_orders": [{"order": "parallel spins", "energy_meV_per_magnetic_atom": 0}, {"order": "spins opposed in 1/3 of the Cm–Cm pairs at 7.12 Å", "energy_meV_per_magnetic_atom": 0.6}, {"order": "spins opposed in 2/3 of the Cm–Cm pairs at 7.12 Å", "energy_meV_per_magnetic_atom": 1.0}, {"order": "spins opposed in all of the Cm–Cm pairs at 7.12 Å", "energy_meV_per_magnetic_atom": 1.5}]}, "structure": {"cell": {"a": 10.797, "c": 10.31}, "sites": [["Ac", "18f", 0.0463, 0.2537, 0.6488], ["Cm", "3a", 0, 0, 0], ["O", "18f", 0.038, 0.2277, 0.4051], ["O", "18f", 0.0429, 0.1862, 0.8951]], "relaxed_in": "r²SCAN", "starting_structure": "a guess, made by putting other elements into another crystal's structure, with its cell estimated from like compounds, by learned potentials and a fit to DFT's volumes"}, "ground_state": {"method": "r²SCAN", "program": "dft", "energy_above_hull_meV_per_atom": 8}, "notes_on_the_results": {"notes": ["By their coarse meshes of k-points, the list's energies can be several meV off.", "The magnetic order is undecided, since the lowest states are too close to rank with confidence. One of them has opposed spins and no net moment, and the values are for another. The spins lie 7.1 Å or more apart and hardly couple, so they would be paramagnetic at all but the lowest temperatures.", "This is the lowest state found from four collinear starts. The list's distances and energies, per Cm, are from rougher runs with fewer k-points, on the structure relaxed from parallel spins. With the full k-points, and relaxed only where that promised a gain, the best other state lies 0.6 meV per Cm higher. The gap depends on the order: in r²SCAN and on the same k-points, another state, with opposed spins and no net moment, has a gap that is 0.05 eV wider. In the rougher runs, an opposed order at +1.5 meV per Cm has a gap in r²SCAN that is 0.17 eV wider than parallel spins'."]}}